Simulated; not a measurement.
{"material": "amorphous HfSiO₄", "defect": "B in place of Si", "method": "These results are calculated by density functional theory, in the hybrid HSE06 unless a key names another functional. The film is modelled by 6 periodic cells, with no surface, which were chosen from 8 for a low energy, a wide gap and few dangling bonds. First the learned potential PET-MAD-S 1.6 quenched them from the melt at about 70 K/ps, with springs to keep hot anions from pairing. r²SCAN then aged each by keeping whichever of over 100 local disturbances lowered it, and r²SCAN+rVV10 relaxed it to zero stress. Plain r²SCAN then relaxed its atoms once more. Each site is a random Si atom of a cell. The film only relaxes about the defect, and isn't melted or annealed with it, so an impurity that was there during growth may be bonded otherwise. Our plane-wave PAW DFT code relaxed each charge at fixed volume and spin, first in r²SCAN (500 eV) from distorted starts and from the neighbouring charges' structures, and then in HSE06 (450 eV) from the best of those, at Γ. Spin–orbit coupling and zero-point motion are left out. Charged cells have Kumagai and Oba's correction, and vertical levels that of Gake et al., both in our own code, with the film's dielectric constants from perturbation theory in r²SCAN, at Γ in one to three of its cells.", "known_error": "In our tests, mostly on vacancies, H and main-group guests in oxides and nitrides, a site's thermodynamic level in HSE06 moved by 0.05 eV in VASP at the same structures (root mean square), by 0.2 in a cell four times as large, and by 0.2 with 60% more starts, which moved a mean of six sites by 0.1. Most hardly moved, and a few by 1 eV or more. Those starts moved HSE06's vertical levels by 0.4 eV, and formation energies in both HSE06 and r²SCAN by 0.2, apart from two sites in Si₃N₄. Where we compared them, HSE06's gaps of such cells lay from about 1.5 eV under measured ones (SiO₂ and AlN) to about 1 over (Nb₂O₅), so whether a level near an edge is in a real film's gap isn't settled.", "check_against_measurements": "In HSE06, eleven vertical levels in amorphous oxides were 0.9 eV from measured absorption, photoemission and detrapping energies (root mean square), which misses our bar of 0.6, though an absorption also has the attraction that these leave out. The error in a change was 1.2 eV, against 2.1 for predicting none. HSE06's thermodynamic levels in two silicate glasses failed against redox potentials in melts: under 80% of pairs were in order, and changes were worse than predicting none. A melt compensates each charge and these cells don't, and the errors follow the defect's charge, by about 1 eV for each unit.", "definitions": "A level is the Fermi level at which two relaxed charges are equal in energy, whatever barrier lies between them. A vertical level keeps the atoms of its first charge, and has no attraction between electron and hole. Each method's edges are its own highest filled and lowest empty levels of the same cell with nothing added. They can be tail states, and they and the film's own traps can lie on the miscoordinated atoms that a fast quench leaves. U is the level at which a charge gains an electron less that at which it loses one. It is given only at sites where every carrier is on or beside the defect, and the spin on the B changes in both steps with no bond between anions made or broken, so its mean needn't be the difference of the mean levels. A carrier counts as spread if under about half of it lies in a sphere of 15 atoms' volume. So small a cell can't hold a shallow, hydrogen-like state. A state with no unpaired electron is spin-restricted. Each method has its own state of each charge, which is the lowest that it found, except that one with a spread carrier has to be 0.7 eV lower to count, and one with a carrier trapped elsewhere 0.5 eV. Charges that weren't tried can be lower, as the film itself can trap further carriers. A bond is any contact within 0.45 Å of the covalent radii's sum that no third atom bridges at over 80°. Formation energies have the Fermi level at the method's own valence edge, and exchange atoms with α-rhombohedral B and Si. They leave out what the glass itself gained, where undoing the defect shows a gain. If the B held all the change, its formal valence would be the charge plus 4. An atom's spin or share is that in its Voronoi cell.", "charges_tried": ["0", "−1"], "site": "5 of 6", "place_angstrom": [3.04, 4.97, 9.63], "bonds_of_the_Si_that_was_there_in_r2scan": "O at 1.59, O at 1.61, O at 1.61, O at 1.67 Å", "the_host_cells_atoms_by_number_of_bonds_in_r2scan": {"Hf": {"5": 5, "6": 9, "7": 4}, "O": {"2": 40, "3": 29, "4": 3}, "Si": {"4": 18}}, "structure_before_relaxing_made_from_the_r2scan_host": {"lattice_angstrom": [[11.917, 0.089, -0.048], [0.1, 10.959, -0.023], [-0.044, -0.022, 11.707]], "positions_angstrom": {"Hf1": [8.77, 1.28, 11.3], "Hf2": [3.52, 7.93, 1.06], "Hf3": [5.63, 10.28, 0.23], "Hf4": [7.26, 10.35, 9.0], "Hf5": [11.68, 1.98, 4.82], "Hf6": [3.83, 9.63, 4.35], "Hf7": [6.43, 8.06, 6.2], "Hf8": [4.87, 8.41, 9.19], "Hf9": [7.52, 6.52, 8.94], "Hf10": [10.15, 3.34, 2.2], "Hf11": [7.11, 8.44, 2.9], "Hf12": [7.24, 3.29, 9.19], "Hf13": [11.33, 5.19, 5.19], "Hf14": [0.29, 3.2, 10.49], "Hf15": [1.76, 10.79, 9.39], "Hf16": [8.92, 8.49, 11.28], "Hf17": [0.06, 0.48, 0.44], "Hf18": [10.35, 4.05, 7.98], "O19": [3.36, 3.97, 8.41], "O20": [3.06, 6.53, 9.05], "O21": [10.43, 0.71, 10.25], "O22": [10.52, 1.32, 3.08], "O23": [12.01, 10.23, 8.63], "O24": [5.75, 6.94, 8.07], "O25": [9.33, 9.65, 9.22], "O26": [10.73, 4.71, 10.14], "O27": [1.11, 6.04, 4.98], "O28": [8.04, 8.33, 4.79], "O29": [8.25, 10.84, 2.82], "O30": [1.53, 7.56, 7.08], "O31": [10.36, 8.79, 5.96], "O32": [9.82, 6.41, 4.9], "O33": [5.85, 2.89, 10.71], "O34": [8.52, 4.91, 8.46], "O35": [10.9, 3.3, 6.06], "O36": [6.68, 6.6, 2.67], "O37": [0.69, 7.6, 9.62], "O38": [2.1, 0.93, 7.92], "O39": [6.04, 6.36, 5.38], "O40": [10.88, 8.17, 11.49], "O41": [10.05, 0.55, 7.5], "O42": [5.52, 9.01, 1.8], "O43": [1.62, 1.9, 5.44], "O44": [7.21, 8.32, 9.88], "O45": [6.12, 0.85, 1.35], "O46": [4.07, 4.96, 10.86], "O47": [11.17, 2.48, 0.46], "O48": [8.79, 6.39, 10.75], "O49": [5.72, 9.12, 4.58], "O50": [7.51, 0.25, 7.24], "O51": [1.34, 0.48, 1.91], "O52": [11.59, 3.72, 3.56], "O53": [8.39, 8.41, 1.4], "O54": [8.7, 1.75, 5.4], "O55": [8.72, 2.66, 7.79], "O56": [5.89, 9.38, 7.68], "O57": [8.45, 2.06, 1.49], "O58": [3.17, 10.62, 5.87], "O59": [5.26, 4.59, 3.55], "O60": [1.71, 7.49, 0.34], "O61": [3.64, 10.64, 0.53], "O62": [10.53, 9.63, 3.43], "O63": [11.61, 11.06, 5.31], "O64": [3.98, 2.03, 6.62], "O65": [7.8, 10.4, 11.31], "O66": [11.17, 5.58, 7.12], "O67": [5.84, 3.29, 7.88], "O68": [8.3, 7.44, 7.07], "O69": [1.64, 4.57, 10.28], "O70": [4.63, 8.21, 11.17], "O71": [11.74, 2.81, 8.69], "O72": [3.7, 0.37, 3.22], "O73": [0.91, 9.76, 11.18], "O74": [3.19, 7.84, 5.03], "O75": [5.96, 4.7, 0.99], "O76": [5.39, 10.35, 9.91], "O77": [4.39, 4.5, 6.05], "O78": [10.21, 10.81, 1.0], "O79": [7.63, 1.3, 9.68], "O80": [8.87, 3.71, 3.67], "O81": [2.84, 9.01, 8.9], "O82": [6.82, 2.05, 3.62], "O83": [2.78, 9.19, 2.49], "O84": [6.51, 5.19, 10.09], "O85": [8.66, 3.46, 10.85], "O86": [9.91, 4.9, 1.0], "O87": [6.94, 3.88, 5.46], "O88": [0.75, 8.63, 4.77], "O89": [1.23, 1.33, 10.74], "O90": [4.13, 6.35, 1.94], "Si91": [8.7, 1.27, 6.96], "Si92": [7.29, 1.24, 2.34], "Si93": [7.84, 2.89, 4.58], "Si94": [0.51, 8.15, 11.15], "Si95": [2.66, 1.13, 6.41], "Si96": [5.55, 4.38, 11.16], "Si97": [5.65, 4.84, 5.11], "Si98": [10.5, 10.73, 8.84], "Si99": [9.23, 7.66, 5.71], "Si100": [9.9, 10.86, 2.62], "Si101": [9.46, 4.92, 11.15], "Si102": [11.31, 9.56, 4.89], "Si103": [1.93, 7.63, 8.61], "Si104": [4.38, 3.44, 7.26], "Si105": [5.5, 5.56, 2.29], "Si106": [2.92, 10.8, 1.99], "Si107": [1.69, 7.47, 5.45], "B108": [3.04, 4.97, 9.63]}}, "gap_in_hse06_ev": 5.92, "gap_in_r2scan_ev": 4.71, "levels": [{"charges": "0/−1", "above_valence_edge_in_hse06_ev": 1.08, "below_conduction_edge_in_hse06_ev": 4.84, "above_valence_edge_in_r2scan_ev": 0.08, "notes_on_hse06": ["Here a carrier lies mainly on the film's atoms beyond the defect's first neighbours at charge 0, in a trap that the film has anyway or that the defect made."]}], "states_in_hse06": [{"charge": "0", "unpaired_electrons": 1, "carriers": "some trapped elsewhere in the film", "lowest_of_the_charges_tried_at_fermi_levels": "below 1.08 eV", "formation_energy_in_r2scan_ev": 4.14, "bonds_of_the_added_B": "O at 1.35, O at 1.37, O at 1.37 Å", "atoms_with_most_spin": [{"atom": "O56", "spin": 0.52, "from_the_added_atom_angstrom": 6.0, "bonds": "Hf at 2.09, Hf at 2.15, Hf at 2.25 Å"}, {"atom": "O24", "spin": 0.47, "from_the_added_atom_angstrom": 4.3, "bonds": "Hf at 2.09, Hf at 2.13, Hf at 2.20 Å"}], "other_minima": [{"uncorrected_energy_over_this_in_hse06_ev": 0.24, "unpaired_electrons": 1}, {"uncorrected_energy_over_this_in_hse06_ev": 0.4, "unpaired_electrons": 1}, {"uncorrected_energy_over_this_in_hse06_ev": 0.78, "unpaired_electrons": 1}], "unpaired_electrons_tried_in_either_method": [1], "starts": {"HSE06": 4, "r²SCAN": 9}, "largest_force_ev_per_angstrom": 0.048, "relaxed_positions_of_atoms_that_moved_over_0.15_angstrom": {"Hf7": [6.5, 7.96, 6.09], "Hf8": [4.7, 8.36, 9.26], "Hf15": [1.63, 10.91, 9.3], "O20": [3.33, 6.93, 8.85], "O24": [5.87, 7.1, 8.01], "O28": [8.1, 8.19, 4.72], "O30": [1.48, 7.74, 7.07], "O38": [1.99, 1.03, 7.84], "O46": [3.99, 4.8, 10.7], "O50": [7.37, 0.24, 7.32], "O54": [8.55, 1.68, 5.41], "O56": [5.95, 9.17, 7.7], "O69": [1.79, 4.35, 10.25], "O75": [5.81, 4.75, 0.93], "O81": [2.79, 9.28, 8.9], "Si103": [2.02, 7.78, 8.56], "B108": [3.06, 4.4, 9.78]}}, {"charge": "−1", "unpaired_electrons": 0, "lowest_of_the_charges_tried_at_fermi_levels": "above 1.08 eV", "formation_energy_in_r2scan_ev": 4.22, "correction_included_in_hse06_ev": 0.23, "bonds_of_the_added_B": "O at 1.36, O at 1.36, O at 1.37 Å", "other_minima": [{"uncorrected_energy_over_this_in_hse06_ev": 0.32, "unpaired_electrons": 0}], "unpaired_electrons_tried_in_either_method": [0], "starts": {"HSE06": 3, "r²SCAN": 7}, "largest_force_ev_per_angstrom": 0.03, "relaxed_positions_of_atoms_that_moved_over_0.15_angstrom": {"Hf15": [1.65, 10.88, 9.29], "O20": [3.36, 6.91, 8.83], "O30": [1.47, 7.73, 7.08], "O38": [1.96, 1.03, 7.82], "O46": [4.0, 4.73, 10.73], "O59": [5.1, 4.6, 3.57], "O69": [1.8, 4.37, 10.25], "O75": [5.79, 4.64, 0.98], "O81": [2.81, 9.27, 8.89], "Si103": [2.05, 7.78, 8.57], "B108": [3.07, 4.38, 9.8]}}]}